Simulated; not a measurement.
{"formula": "ScNi", "space_group": "Pm-3m", "property": "surface energy and work function", "of": {"face": "(1 0 0)", "terminations": ["Sc, with Ni at 1.57 Å beneath it as cut", "Ni, with Sc at 1.57 Å beneath it as cut"]}, "method": {"name": "r²SCAN on a slab", "program": "dft", "known_error": "In our r²SCAN tests, work functions were 0.2 eV too low on average and up to 0.7 (37 faces of 16 crystals), and five elements' mean surface energies within 21% of measurement; compounds' are untested."}, "notes": ["The slab has no spin, so any moment that Ni would take up at the face is left out.", "The surface stress is rough: in our test on one face of a metal, it went from 0.8 to 1.9 N/m with the mesh and the thickness.", "The cut breaks 40.4 Sc–Ni (2.72 Å), 10.1 Ni–Ni (3.15 Å) and 10.1 Sc–Sc (3.15 Å) bonds per nm², for the two new faces together.", "The slab's two sides differ, so its energy and stress are their means, and any pair of numbers is in the order of the terminations.", "The slab is bare and stoichiometric. A learned potential (PET-OMat) chose its cut and starting positions, from which r²SCAN relaxed it, with its middle held. A reconstruction may have been missed, and no other thickness was tried."], "structure": {"cell": {"a": 3.146}, "sites": [["Sc", "1a", 0, 0, 0], ["Ni", "1b", 0.5, 0.5, 0.5]], "relaxed_in": "r²SCAN", "starting_structure": "a measured one from the Crystallography Open Database", "slab": {"atoms": 10, "thickness_A": 15.7, "surface_cell": {"a": 3.15, "b": 3.15, "gamma": 90.0}}}, "values": {"mean_surface_energy_J_per_m2": 1.98, "work_function_eV": [3.61, 4.42], "mean_tensile_surface_stress_averaged_over_directions_N_per_m": 0.6, "outer_atoms_move_out_from_slab_middle_A": [{"Sc": -0.07}, {"Ni": -0.26}]}, "ground_state": {"method": "r²SCAN", "program": "dft", "energy_above_hull_meV_per_atom": 0, "magnetic_order": "none"}, "run_times": {"this_property": ["The learned potential PET-OMat, first guess at the structure, which DFT may not use (2 atoms): 9 s on 4 vCPUs (AMD EPYC).", "The learned potential PET-OMat, screening and relaxations of candidate slabs, 3 runs (at most 112 atoms): from 22 s (1 face) to 70 s (7 faces) on 16 vCPUs, summing to 2.0 min.", "r²SCAN relaxation in a fixed cell (14 atoms, 108 k-points, cell with vacuum, 5 steps): 35 s on 4 vCPUs (AMD EPYC 9R45).", "r²SCAN relaxation in a fixed cell, 2 runs (cell with vacuum): 14 s (10 atoms, 144 k-points, 5 steps) and 33 s (18 atoms, 81 k-points, 4 steps) on 16 vCPUs (AMD EPYC).", "r²SCAN relaxation in a fixed cell (36 atoms, 45 k-points, cell with vacuum, 5 steps): 4 s on one H100 GPU.", "r²SCAN single point, 7 runs: from 11 s (2 atoms, 6,804 k-points) to 2.2 min (36 atoms, 104 k-points, cell with vacuum) on 4 vCPUs, summing to 5.8 min.", "r²SCAN single point (18 atoms, 169 k-points, cell with vacuum): 18 s on 16 vCPUs (AMD EPYC).", "Together these used 75 vCPU-minutes and 4 s of an H100.", "These runs were for 4 cuts of its faces together."]}}